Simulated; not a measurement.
{"formula": "GaAl3P4", "space_group": "P-43m", "property": "a dopant's or impurity's charge states, levels and formation energy", "of": {"defect": "Bi on Al's site"}, "series": ["Guests on Al's site in GaAl3P4 (P-43m)", "Bi on Al's site in different crystals"], "results": {"r²SCAN": {"method": {"name": "r²SCAN supercell at one k-point, searched from several starting structures in PBEsol, corrected for its size, and set against HSE06's band edges, with the energies of the states that are stable or nearly so from a larger supercell of 96 atoms", "program": "VASP 6.6.1 for the supercells and the alignment of the band edges, and our DFT code for the host's permittivities, gap in HSE06 and competing phases, with our own scripts for the search, the relaxations and the size correction", "known_error": "As it's run here, against 16 measured levels of s and p elements on a site (12 in Si or Ge), this method was 0.09 eV off on average, or 7% of the gap (34% at worst), where guessing mid-gap is 31% off. That passed our mark. It gave no value for 2 more. The tests of the method as it's run here weren't blind: the calculation, and our rules for which values count, were refined after results on those cases had been seen, though nothing was fitted to them. Formation energies were checked only for 8 interstitial 3d metals in Si, and were 0.43 eV (16%) from measured ones on average, and mostly too low.", "formation_energies": "They are VASP's, all lowered by 0.01 eV, which is our DFT code's difference from it on single points at a charge of +1, each with its own elements. That is because VASP's PAW files here are lighter."}, "values": {"host_band_gap_in_HSE06_eV": 2.31, "stable_charges": [2, 1, 0], "transition_levels": [{"charges": "+2/+1", "above_valence_band_eV": 0.67, "below_conduction_band_eV": 1.63}, {"charges": "+1/0", "above_valence_band_eV": 1.3, "below_conduction_band_eV": 1.0}], "formation_energy_with_fermi_level_at_valence_band_top_eV": {"+2": -0.04, "+1": 0.63, "0": 1.93, "-1": 4.56, "-2": 7.28}, "formation_energy_with_fermi_level_in_mid_gap_eV": 1.78, "growth_for_these_energies": {"favours_the_defect": "most", "chemical_potentials_from_elements_at_0_K_eV": {"Bi": 0.0, "Al": -1.49}, "in_equilibrium_with": ["elemental Bi", "elemental P", "solid AlP from the Materials Project"]}, "unpaired_electrons": {"+2": 0, "+1": 1, "0": 0}}, "bader_charges": {"method": "Bader's partition of r²SCAN's density in our DFT code, on VASP's structures and spins, in units of e. They are usually much smaller than formal charges.", "by_the_cell's_charge": {"+2": {"guest": 0.8, "atom_that_it_replaces": 2.21, "nearest_neighbours": [{"element": "P", "count": 4, "mean_charge": -1.29, "in_the_perfect_crystal": -1.89}]}, "+1": {"guest": 0.82, "atom_that_it_replaces": 2.21, "nearest_neighbours": [{"element": "P", "count": 4, "mean_charge": -1.43, "in_the_perfect_crystal": -1.89}]}, "0": {"guest": 0.84, "atom_that_it_replaces": 2.21, "nearest_neighbours": [{"element": "P", "count": 4, "mean_charge": -1.56, "in_the_perfect_crystal": -1.89}]}}}, "second_code": {"method": "Our DFT code repeated the stable states in r²SCAN as single points on VASP's structures and spins, with its own PAW files and its own energies of the elements. It then searched each for a lower electronic state, with the spin free and the atoms held. The structures, the band edges, any change in a larger supercell and any hydrogen-like estimate are taken from the first calculation, so those aren't checked.", "levels_above_valence_band": {"(+2/+1)": {"VASP_eV": 0.67, "dft_eV": 0.69, "difference_as_percent_of_the_gap": 0.9}, "(+1/0)": {"VASP_eV": 1.3, "dft_eV": 1.31, "difference_as_percent_of_the_gap": 0.3}}, "formation_energy_from_the_elements_in_mid_gap": {"VASP_eV": 3.28, "dft_eV": 3.27, "difference_as_percent": -0.3}, "search_by_charge": {"+2": "It found no state more than 0.05 eV lower.", "+1": "It found no state more than 0.05 eV lower.", "0": "It found no state more than 0.05 eV lower."}}, "g0w0": {"method": "Our DFT code ran G₀W₀ from r²SCAN, without spin–orbit coupling, on the host's own cell, with a k-mesh of 3×3×3, and on the defect's closed shells, with the supercell's 48 sites and one k-point. A closed shell's quasiparticle gives the level with the atoms held, and our own code corrects that for the cell's size, taking its charge as a point. VASP's energy of the relaxation that follows is added where an electron leaves, and subtracted where one arrives. A level that takes several electrons at once is the mean of its steps. These levels weren't converged in the cell's size or checked against measurements, and a d or f level can depend strongly on the functional from which G₀W₀ starts.", "host's_gap_eV": 2.62, "levels": {"(+2/+1)": {"r²SCAN's_level_as_percent_of_HSE06's_gap": 29, "G₀W₀'s_level_above_its_valence_band_eV": 0.81, "as_percent_of_its_gap": 31, "steps": [{"from_charge": 2, "to_charge": 1, "G₀W₀'s_level_with_the_atoms_held_eV": 0.99, "r²SCAN's_relaxation_energy_eV": 0.18}]}, "(+1/0)": {"r²SCAN's_level_as_percent_of_HSE06's_gap": 57, "G₀W₀'s_level_above_its_valence_band_eV": 1.39, "as_percent_of_its_gap": 53, "steps": [{"from_charge": 0, "to_charge": 1, "G₀W₀'s_level_with_the_atoms_held_eV": 1.23, "r²SCAN's_relaxation_energy_eV": 0.13, "change_in_a_larger_supercell_eV": 0.03}]}}}}, "HSE06": {"method": {"name": "HSE06 supercell at one k-point, with the atoms relaxed from where r²SCAN left them after a search in PBEsol, and corrected for its size, with r²SCAN's changes of energy in a larger supercell of 96 atoms", "program": "Our DFT code, after the semilocal runs in VASP 6.6.1, with our own scripts for the search, the relaxations and the size correction", "known_error": "As it's run here, against 18 measured levels of s and p elements on a site (13 in Si or Ge), this method was 0.08 eV off on average, or 9% of the gap (36% at worst), and mostly too high, where guessing mid-gap is 32% off. That passed our mark. The tests of the method as it's run here weren't blind: the calculation, and our rules for which values count, were refined after results on those cases had been seen, though nothing was fitted to them."}, "values": {"host_band_gap_eV": 2.31, "stable_charges": [2, 1, 0], "transition_levels": [{"charges": "+2/+1", "above_valence_band_eV": 0.74, "below_conduction_band_eV": 1.57}, {"charges": "+1/0", "above_valence_band_eV": 1.3, "below_conduction_band_eV": 1.0}], "capture_of_a_carrier": {"charge_before": 0, "captures": "hole", "zero_phonon_line_eV": 1.3, "relaxation_energy_eV": 0.17, "mean_phonon_energy_meV": 40, "huang_rhys_factor": 4.1, "classical_barrier_to_nonradiative_capture_eV": 1.95, "emission_peak_if_radiative_eV": 1.14, "emission_width_at_300_K_eV": 0.24}}}, "DD-RSH-CAM": {"method": {"name": "DD-RSH-CAM supercell at one k-point, with the atoms relaxed from where r²SCAN left them after a search in PBEsol, and corrected for its size, with r²SCAN's changes of energy in a larger supercell of 96 atoms", "program": "Our DFT code, after the semilocal runs in VASP 6.6.1, with our own scripts for the search, the relaxations and the size correction", "known_error": "As it's run here, against 16 measured levels of s and p elements on a site (13 in Si or Ge), this method was 0.10 eV off on average, or 10% of the gap (42% at worst), and mostly too high, where guessing mid-gap is 31% off. That passed our mark. It gave no value for 2 more. The tests of the method as it's run here weren't blind: the calculation, and our rules for which values count, were refined after results on those cases had been seen, though nothing was fitted to them."}, "values": {"host_band_gap_eV": 2.46, "stable_charges": [2, 1, 0], "transition_levels": [{"charges": "+2/+1", "above_valence_band_eV": 0.88, "below_conduction_band_eV": 1.58}, {"charges": "+1/0", "above_valence_band_eV": 1.44, "below_conduction_band_eV": 1.02}], "capture_of_a_carrier": {"charge_before": 0, "captures": "hole", "zero_phonon_line_eV": 1.44, "relaxation_energy_eV": 0.16, "mean_phonon_energy_meV": 41, "huang_rhys_factor": 3.9, "classical_barrier_to_nonradiative_capture_eV": 2.52, "emission_peak_if_radiative_eV": 1.28, "emission_width_at_300_K_eV": 0.24}}}}, "formation_energy_from_the_elements_in_mid_gap": {"about": "The guest comes from its element at 0 K, and any atom that it replaces returns to its own, so no compound limits their chemical potentials. The Fermi level is in the middle of HSE06's gap, and each method has its own lowest charge there. The elements have r²SCAN's structures and magnetic orders in each method, but for weak moments and moves worth under 0.05 eV, and any change that r²SCAN found in a larger supercell is added in each. Unless it's noted otherwise, the r²SCAN and rev-vdW-DF2 values are VASP's, shifted by our DFT code's difference from it on single points in r²SCAN. The HSE06 value comes from the same code and supercells as its levels, with no dispersion forces. The rev-vdW-DF2 value comes from single points in VASP on r²SCAN's structures and spins, at each charge within 0.5 eV of the lowest in r²SCAN. HSE06's and rev-vdW-DF2's formation energies haven't been checked against measurements.", "r²SCAN": {"program": "VASP, shifted towards our DFT code", "charge": 1, "energy_eV": 3.27}, "HSE06": {"program": "our DFT code", "charge": 1, "energy_eV": 3.35, "by_charge_with_fermi_level_at_valence_band_top_eV": {"+2": 1.46, "+1": 2.2, "0": 3.5}}, "rev-vdW-DF2": {"program": "VASP, shifted towards our DFT code", "charge": 1, "energy_eV": 3.19}, "agreement": {"on_the_sign": "they agree", "spread_eV": 0.16, "spread_as_percent_of_the_mean_size": 5}}, "explaining_quantities": {"about": "These are for the first supercell, and the charges that came out stable, except those whose energy is only an estimate. Each functional relaxes from the last one's structure, and stops once it's predicted to gain under 8 meV more (16 in r²SCAN, after its first step), so distances may be a few hundredths of an Å off its own minimum, or still the last one's. One k-point can split bonds that should be equal, by as much as 6% for a soft centre in a narrow gap, and so a splitting of that size doesn't show a real distortion. A guest's move off its site may be false too. Orbitals are Kohn–Sham ones at the supercell's one k-point, which misses the band edges, and count from that functional's own valence-band top with no correction for the cell's charge, so they aren't transition levels. The nearest atoms needn't all be bonded.", "host_band_edges_on_r²SCAN's_structure_with_the_mean_potentials_aligned": {"r²SCAN": {"valence_band_top_eV": 0.0, "conduction_band_bottom_eV": 1.94}, "HSE06": {"valence_band_top_eV": -0.29, "conduction_band_bottom_eV": 2.02}}, "host_static_permittivity_in_r²SCAN_principal_values": [10.0, 10.0, 10.0], "r²SCAN": {"moments_and_shares": "within VASP's atomic spheres", "nearest_atoms_of_the_replaced_atom_Å": {"P": [2.37, 2.37, 2.37, 2.37]}, "by_charge": {"+2": {"no_atom_moved_in_this_functional": true, "nearest_atoms_Å": {"P": [2.59, 2.59, 2.6, 2.6]}, "guest_off_its_site_Å": 0.01, "largest_move_of_a_host_atom_Å": 0.23, "the_cell's_moment_μB": 0, "highest_filled_orbital": {"eV": -0.65, "percent_on_the_guest": 1}, "lowest_empty_orbital": {"eV": 0.9, "percent_on_the_guest": 22}}, "+1": {"no_atom_moved_in_this_functional": true, "nearest_atoms_Å": {"P": [2.65, 2.66, 2.66, 2.66]}, "guest_off_its_site_Å": 0.01, "largest_move_of_a_host_atom_Å": 0.29, "the_cell's_moment_μB": 1, "moment_on_the_guest_μB": 0.0, "highest_filled_orbital": {"eV": 0.74, "percent_on_the_guest": 20}, "lowest_empty_orbital": {"eV": 1.22, "percent_on_the_guest": 21}}, "0": {"no_atom_moved_in_this_functional": true, "nearest_atoms_Å": {"P": [2.7, 2.7, 2.71, 2.71]}, "guest_off_its_site_Å": 0.01, "largest_move_of_a_host_atom_Å": 0.35, "the_cell's_moment_μB": 0, "highest_filled_orbital": {"eV": 1.08, "percent_on_the_guest": 20}, "lowest_empty_orbital": {"eV": 2.2, "percent_on_the_guest": 20}}}}, "HSE06": {"moments_and_shares": "Hirshfeld's and Voronoi's, in our DFT code", "nearest_atoms_of_the_replaced_atom_Å": {"P": [2.37, 2.37, 2.37, 2.37]}, "by_charge": {"+2": {"nearest_atoms_Å": {"P": [2.55, 2.55, 2.56, 2.56]}, "guest_off_its_site_Å": 0.0, "largest_move_of_a_host_atom_Å": 0.19, "the_cell's_moment_μB": 0, "highest_filled_orbital": {"eV": -0.69, "percent_on_the_guest": 0}, "lowest_empty_orbital": {"eV": 1.49, "percent_on_the_guest": 13}}, "+1": {"nearest_atoms_Å": {"P": [2.63, 2.63, 2.63, 2.63]}, "guest_off_its_site_Å": 0.0, "largest_move_of_a_host_atom_Å": 0.26, "the_cell's_moment_μB": 1, "moment_on_the_guest_μB": 0.07, "highest_filled_orbital": {"eV": 0.93, "percent_on_the_guest": 12}, "lowest_empty_orbital": {"eV": 1.68, "percent_on_the_guest": 12}}, "0": {"no_atom_moved_in_this_functional": true, "nearest_atoms_Å": {"P": [2.7, 2.7, 2.71, 2.71]}, "guest_off_its_site_Å": 0.01, "largest_move_of_a_host_atom_Å": 0.35, "the_cell's_moment_μB": 0, "highest_filled_orbital": {"eV": 1.17, "percent_on_the_guest": 11}, "lowest_empty_orbital": {"eV": 2.58, "percent_on_the_guest": 8}}}}, "DD-RSH-CAM": {"moments_and_shares": "Hirshfeld's and Voronoi's, in our DFT code", "nearest_atoms_of_the_replaced_atom_Å": {"P": [2.37, 2.37, 2.37, 2.37]}, "by_charge": {"+2": {"nearest_atoms_Å": {"P": [2.56, 2.56, 2.56, 2.56]}, "guest_off_its_site_Å": 0.0, "largest_move_of_a_host_atom_Å": 0.2, "the_cell's_moment_μB": 0, "highest_filled_orbital": {"eV": -0.68, "percent_on_the_guest": 0}, "lowest_empty_orbital": {"eV": 1.72, "percent_on_the_guest": 12}}, "+1": {"nearest_atoms_Å": {"P": [2.63, 2.64, 2.64, 2.64]}, "guest_off_its_site_Å": 0.0, "largest_move_of_a_host_atom_Å": 0.27, "the_cell's_moment_μB": 1, "moment_on_the_guest_μB": 0.07, "highest_filled_orbital": {"eV": 0.96, "percent_on_the_guest": 12}, "lowest_empty_orbital": {"eV": 1.92, "percent_on_the_guest": 11}}, "0": {"no_atom_moved_in_this_functional": true, "nearest_atoms_Å": {"P": [2.7, 2.7, 2.7, 2.71]}, "guest_off_its_site_Å": 0.01, "largest_move_of_a_host_atom_Å": 0.35, "the_cell's_moment_μB": 0, "highest_filled_orbital": {"eV": 1.21, "percent_on_the_guest": 11}, "lowest_empty_orbital": {"eV": 2.75, "percent_on_the_guest": 8}}}}}, "structure": {"host": {"relaxed_in": "r²SCAN", "relaxed_by": "our DFT code", "cell": {"a": 5.473}, "sites": [["Ga", "1a", 0, 0, 0], ["Al", "3c", 0, 0.5, 0.5], ["P", "4e", 0.2502, 0.2502, 0.2502]], "starting_structure": "an ordered model of a disordered alloy, made by putting other elements into a structure from the Materials Project or the Crystallography Open Database and relaxing it with the learned potential PET-OMat"}, "defect_in_r²SCAN": {"supercell_vectors_Å": [[-5.473, -5.473, 5.473], [-5.473, 5.473, 5.473], [-5.473, 0.0, -10.945]], "the_16_nearest_atoms_from_the_guest_by_charge_Å": {"+2": [["P", 1.5, 1.5, 1.5], ["P", -1.5, 1.5, -1.5], ["P", -1.5, -1.49, 1.51], ["P", 1.5, -1.49, -1.5], ["Al", 2.79, -2.77, 0.06], ["Al", -2.79, -2.77, -0.05], ["Ga", -0.06, -2.78, -2.79], ["Ga", 0.06, -2.78, 2.8], ["Al", 2.79, 0.06, -2.78], ["Al", -2.79, 0.06, 2.79], ["Al", -2.8, -0.04, -2.79], ["Al", 2.8, -0.04, 2.79], ["Al", -2.8, 2.8, 0.03], ["Al", 2.8, 2.8, -0.03], ["Ga", 0.03, 2.8, -2.8], ["Ga", -0.03, 2.8, 2.8]], "+1": [["P", 1.53, 1.54, 1.53], ["P", -1.54, 1.53, -1.54], ["P", 1.52, -1.54, -1.54], ["P", -1.54, -1.54, 1.52], ["Al", 2.78, 0.03, -2.78], ["Al", -2.79, 0.03, 2.77], ["Al", 2.78, -2.79, 0.02], ["Al", 2.79, -0.02, 2.79], ["Ga", 0.02, -2.79, 2.79], ["Al", -2.8, -2.78, -0.04], ["Ga", -0.04, -2.79, -2.8], ["Al", 2.79, 2.8, -0.02], ["Al", -2.8, 2.79, 0.01], ["Ga", -0.02, 2.8, 2.79], ["Al", -2.8, -0.02, -2.8], ["Ga", 0.01, 2.8, -2.8]], "0": [["P", -1.54, -1.59, 1.55], ["P", 1.56, -1.58, -1.54], ["P", 1.57, 1.55, 1.57], ["P", -1.57, 1.56, -1.56], ["Al", -2.78, -0.01, 2.76], ["Al", 2.79, -0.01, -2.76], ["Al", -2.78, -0.01, -2.79], ["Al", -2.79, 2.79, 0.0], ["Ga", 0.0, 2.79, 2.79], ["Ga", 0.01, 2.79, -2.79], ["Al", 2.79, 2.79, 0.0], ["Al", 2.79, -0.01, 2.79], ["Al", -2.79, -2.81, -0.01], ["Ga", 0.0, -2.8, -2.79], ["Ga", 0.02, -2.81, 2.8], ["Al", 2.8, -2.81, 0.01]]}}}, "notes": {"on all the methods": ["Charges from +2 to −2 were calculated, in a supercell of 48 atoms whose images lie 9.5 Å apart. There, at one mean-value k-point, away from Γ, VASP relaxed 37 defect structures with PBEsol, and then, with r²SCAN, the best at each charge that the defect held. A relaxation stops, often at its first step in the second functional, once it is predicted to gain under 4 meV more in the first or 8 meV in the second (16 after its first step), and that gain is counted. One that runs out of steps may have up to 50 meV left. The size correction (after Kumagai and Oba) uses a static permittivity of 10.0. Of the structures in PBEsol, 16 began from random distortions, at charges of +2, +1, 0 and −1. Where PBEsol left other forms near the best there, the lowest few were relaxed in r²SCAN too. Last, three in PBEsol began from the best structure of a nearby charge. That stage found no clearly lower state that is counted.", "Spin–orbit coupling is left out, and could move a level in the 6p shell of Bi by half an eV or more, though hardly one in its 6s shell.", "Only the nearest neighbours are listed, so longer bonds may be left out.", "Every value leaves out spin–orbit coupling, which in r²SCAN narrows the host's gap by 0.02 eV (1%).", "The host was relaxed with its symmetry kept. On a coarser k-mesh that both codes took, VASP's gap with the supercell's PAW files differs from our DFT code's in HSE06 by +0.003 eV (+0.1%), and in DD-RSH-CAM by +0.009 eV (+0.4%).", "DD-RSH-CAM's share of exact exchange comes from the electronic permittivity in r²SCAN, and wasn't made self-consistent. Fitted to the screening in the random-phase approximation on r²SCAN's bands, its inverse range is 1.24 Å⁻¹.", "The search can still miss a lower structure. In 91 settled defects of a random sample, twelve further random starting structures at each charge that they held lowered the least energy at some Fermi level by over 0.1 eV in 11, in r²SCAN's first supercell. The median of those falls was 0.4 eV (17% of the gap), and the largest 1.9 eV. Counting unstable charges too, 27 of 424 states fell by over 0.1 eV. This record's values include no such further random structures.", "To scale any error here, 0.1 eV is 4.3% of this crystal's gap in HSE06. The tests and other runs of ours that the methods' notes cite mostly used earlier builds of the programs."], "on r²SCAN": ["Aligned by the mean electrostatic potential, HSE06's valence-band top lies 0.29 eV below r²SCAN's, and its conduction-band bottom 0.08 eV above r²SCAN's, whose gap is 1.94 eV with the supercell's settings. Unless it is said below, a deep level stays put while those edges move, so its depth changes by that edge's shift.", "With r²SCAN, VASP also relaxed the states that are stable or nearly so in a larger supercell, of 96 atoms whose images lie 13.4 Å apart, and corrected them likewise. That changed their energies by −0.07 eV at +2, −0.06 eV at +1 and −0.03 eV at 0. The results include those changes, while the structures and the relaxation that follows a capture are the first cell's. Any other charge takes the change of the nearest one that was repeated. Counting from the valence-band top, the first cell alone gave (+2/+1) at 0.67 eV; (+1/0) at 1.27 eV.", "No negative state was found to be stable in the gap (though the crossing (0/−1) lies only 0.32 eV inside the conduction band).", "At a charge of +2, it has 4 P at 2.60 Å, where Al had 4 P at 2.37 Å. At a charge of +1, with one unpaired electron and 79% of the atoms' spin on four P, it has 4 P at 2.66 Å, where Al had 4 P at 2.37 Å. At a charge of 0, it has 4 P at 2.71 Å, where Al had 4 P at 2.37 Å.", "At a charge of −2 it or the atoms near it can rearrange, but the best such structure that was found misses being stable by 0.73 eV where it comes nearest: it has 4 P at 2.69 to 3.07 Å, where Al had 4 P at 2.37 Å, and lies 0.6 Å off the site.", "These energies put the crystal 3 meV per atom above its competing phases of other formulas, which is within the functional's error, so it is taken as level with them, which narrows the chemical potentials' range or fixes them.", "At a charge of 0 the defect can capture a hole from the valence-band top, which frees 1.30 eV. Of that relaxation, 0.05 eV is the correction for the cell's size, mostly for the ions' polarisation beyond it. The motion and its forces are only those within the cell. By the forces that set off that motion, the phonons' mean energy is 41 meV, and so the Huang–Rhys factor is 3.2. That makes the band 0.17 eV wide at half its height in the cold, and 0.21 eV at 300 K. The two states' parabolas cross 2.6 eV up, which is the classical barrier to capture without light. Any error in HSE06's gap passes into these energies. Stiff modes rule the phonons' mean energy, so the Huang–Rhys factor is a lower bound. In our tests of an earlier version of this method in GaN, emission peaks were 0.15 to 0.9 eV too low, or 4 to 26% of its gap.", "With the Fermi level less than 0.02 eV above the valence-band top its energy is below zero, so it would form until it had pushed the Fermi level back.", "At a charge of −1, where it isn't stable, the last carriers may be the band's own, which only so small a cell holds near the defect.", "The chemical potentials rest on energies at 0 K in r²SCAN, by our DFT code, of the elements, the host and any competing phases, each relaxed within its symmetry and searched for lower magnetic states in small cells. Those phases were picked from lists of known and predicted crystals by earlier calculations and learned potentials' estimates, so one may have been missed. Unmeasured cells that seem to be only the host with a little of the guest weren't counted."], "on HSE06": ["Our DFT code then relaxed the perfect cell and five of the defect's structures in HSE06, on the same lattice. The perfect cell's atoms hardly moved. The valence-band top and the gap of 2.31 eV are HSE06's by our DFT code for the crystal's own cell, whose atoms were relaxed likewise, but on a k-mesh and with its symmetry kept. That hardly changed the gap.", "At each structure's end our DFT code searched for a lower electronic state, with the net spin free. The atoms were held in that search, so it can miss a state that is lower only once they have moved. For the states that count it found none more than 0.03 eV lower.", "With r²SCAN, VASP also relaxed the states that are stable or nearly so in a larger supercell, of 96 atoms whose images lie 13.4 Å apart, and corrected them likewise. That changed their energies by −0.07 eV at +2, −0.06 eV at +1 and −0.03 eV at 0. HSE06 wasn't run in that cell, and its energies at those charges are given the same changes. Any other charge takes the change of the nearest one that was repeated.", "As the Fermi level rises through the gap, the defect's charge goes from +2 to +1, then 0. (+2/+1) lies 0.74 eV above the valence-band top and 1.57 eV below the conduction-band bottom. (+1/0) lies 1.30 eV above the valence-band top and 1.00 eV below the conduction-band bottom. No negative state was found to be stable in the gap (though the crossing (0/−1) lies only 0.23 eV inside the conduction band).", "Counting from the valence-band top, the study from r²SCAN's energies, in the same gap, has (+2/+1) at 0.67 eV; (+1/0) at 1.30 eV.", "At a charge of +2, it has 4 P at 2.56 Å, where Al had 4 P at 2.37 Å. At a charge of +1, with one unpaired electron and 70% of the atoms' spin on four P and one Bi, it has 4 P at 2.63 Å, where Al had 4 P at 2.37 Å. At a charge of 0, it has 4 P at 2.71 Å, where Al had 4 P at 2.37 Å.", "At a charge of −2 it can rearrange, but the best such structure that was found misses being stable by 0.66 eV where it comes nearest: it has 4 P at 2.68 to 3.08 Å, where Al had 4 P at 2.37 Å, and lies 0.7 Å off the site.", "The defect's own relaxation in HSE06 gained 0.01 eV at +2, 0.00 eV at +1, 0.00 eV at 0, 0.01 eV at −1 and 0.01 eV at −2.", "At a charge of 0 the defect can capture a hole from the valence-band top, which frees 1.30 eV. The atoms then move, by 1.0 amu^½ Å in mass-weighted distance, and give 0.17 eV to phonons, so the emission peaks at 1.14 eV. Of that relaxation, 0.05 eV is the correction for the cell's size, mostly for the ions' polarisation beyond it. The motion and its forces are only those within the cell. By the forces that set off that motion, the phonons' mean energy is 40 meV, and so the Huang–Rhys factor is 4.1. That makes the band 0.19 eV wide at half its height in the cold, and 0.24 eV at 300 K. The two states' parabolas cross 1.9 eV up, which is the classical barrier to capture without light. Any error in HSE06's gap passes into these energies. Stiff modes rule the phonons' mean energy, so the Huang–Rhys factor is a lower bound. This hybrid's light, as it's calculated here, wasn't checked against measurement."], "on DD-RSH-CAM": ["Our DFT code then relaxed the perfect cell and five of the defect's structures in DD-RSH-CAM, on the same lattice. The perfect cell's atoms moved by up to 0.01 Å, which gained 0.01 eV, and the defect's structures were given the same moves beforehand. The valence-band top and the gap of 2.46 eV are DD-RSH-CAM's by our DFT code for the crystal's own cell, whose atoms were relaxed likewise, but on a k-mesh and with its symmetry kept. That widened the gap by 0.01 eV. DD-RSH-CAM's share of exact exchange falls from 100% at short range to 13% at long range, which is the inverse of the crystal's electronic permittivity, and is half way between at 0.4 Å.", "At each structure's end our DFT code searched for a lower electronic state, with the net spin free. The atoms were held in that search, so it can miss a state that is lower only once they have moved. For the states that count it found none more than 0.03 eV lower.", "With r²SCAN, VASP also relaxed the states that are stable or nearly so in a larger supercell, of 96 atoms whose images lie 13.4 Å apart, and corrected them likewise. That changed their energies by −0.07 eV at +2, −0.06 eV at +1 and −0.03 eV at 0. DD-RSH-CAM wasn't run in that cell, and its energies at those charges are given the same changes. Any other charge takes the change of the nearest one that was repeated.", "As the Fermi level rises through the gap, the defect's charge goes from +2 to +1, then 0. (+2/+1) lies 0.88 eV above the valence-band top and 1.58 eV below the conduction-band bottom. (+1/0) lies 1.44 eV above the valence-band top and 1.02 eV below the conduction-band bottom. No negative state was found to be stable in the gap (though the crossing (0/−1) lies only 0.13 eV inside the conduction band).", "Counting from the valence-band top, the study from r²SCAN's energies, in HSE06's gap of 2.3 eV, has (+2/+1) at 0.67 eV; (+1/0) at 1.30 eV. That puts (+2/+1) 1.63 eV and (+1/0) 1.00 eV below HSE06's conduction-band bottom.", "At a charge of +2, it has 4 P at 2.56 Å, where Al had 4 P at 2.37 Å. At a charge of +1, with one unpaired electron and 70% of the atoms' spin on four P and one Bi, it has 4 P at 2.64 Å, where Al had 4 P at 2.37 Å. At a charge of 0, it has 4 P at 2.70 Å, where Al had 4 P at 2.37 Å.", "At a charge of −2 it can rearrange, but the best such structure that was found misses being stable by 0.49 eV where it comes nearest: it has 4 P at 2.68 to 3.05 Å, where Al had 4 P at 2.37 Å, and lies 0.6 Å off the site.", "The defect's own relaxation in DD-RSH-CAM gained 0.01 eV at +2, 0.00 eV at +1, 0.00 eV at 0, 0.01 eV at −1 and 0.01 eV at −2.", "At a charge of 0 the defect can capture a hole from the valence-band top, which frees 1.44 eV. The atoms then move, by 1.0 amu^½ Å in mass-weighted distance, and give 0.16 eV to phonons, so the emission peaks at 1.28 eV. Of that relaxation, 0.05 eV is the correction for the cell's size, mostly for the ions' polarisation beyond it. The motion and its forces are only those within the cell. By the forces that set off that motion, the phonons' mean energy is 41 meV, and so the Huang–Rhys factor is 3.9. That makes the band 0.19 eV wide at half its height in the cold, and 0.24 eV at 300 K. The two states' parabolas cross 2.5 eV up, which is the classical barrier to capture without light. Any error in DD-RSH-CAM's gap passes into these energies. Stiff modes rule the phonons' mean energy, so the Huang–Rhys factor is a lower bound. This hybrid's light, as it's calculated here, wasn't checked against measurement."]}, "run_times": ["HSE06 single point, with a search for lower states, in our DFT code, 2 runs (48 atoms): 61 to 94 s each on 8 vCPUs (AMD EPYC, Intel Xeon).", "HSE06 relaxation, with a search for lower states, in our DFT code, 6 runs (48 atoms): 26 to 251 s each on 8 vCPUs (AMD EPYC, Intel Xeon).", "HSE06 band edges of the host in our DFT code (8 atoms): 6 s on 16 vCPUs (AMD EPYC).", "HSE06 relaxation of the host's own cell in our DFT code (8 atoms): 13 s on 8 vCPUs (AMD EPYC).", "HSE06 band edges of the host in our DFT code (8 atoms): 11 s on 8 vCPUs (AMD EPYC).", "DD-RSH-CAM single point, with a search for lower states, in our DFT code, 2 runs (48 atoms): 70 to 177 s each on 8 vCPUs (AMD EPYC, Intel Xeon).", "DD-RSH-CAM relaxation, with a search for lower states, in our DFT code, 6 runs (48 atoms): 40 to 336 s each on 8 vCPUs (AMD EPYC, Intel Xeon).", "DD-RSH-CAM band edges of the host in our DFT code (8 atoms): 5 s on 16 vCPUs (AMD EPYC).", "DD-RSH-CAM relaxation of the host's own cell in our DFT code (8 atoms): 17 s on 8 vCPUs (AMD EPYC).", "DD-RSH-CAM band edges of the host in our DFT code (8 atoms): 25 s on 8 vCPUs (Intel Xeon).", "HSE06 single point of a reference in our DFT code, 2 runs (1 to 2 atoms): 11 to 16 s each on 8 vCPUs (AMD EPYC).", "r²SCAN single point, with a search for lower states, in our DFT code, 4 runs (48 atoms): 25 to 50 s each on 8 vCPUs (AMD EPYC).", "r²SCAN single point of a reference in our DFT code, 2 runs (1 to 2 atoms): 6 to 7 s each on 8 vCPUs (AMD EPYC, Intel Xeon).", "G₀W₀ of the host in our DFT code (8 atoms): 7 s on 16 vCPUs (AMD EPYC).", "G₀W₀ of a doped supercell in our DFT code, 2 runs (48 atoms): 28 to 30 s each on 16 vCPUs (AMD EPYC)."]}